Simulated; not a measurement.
{"formula": "FeCo4Pt3", "space_group": "Immm", "property": "magnetocrystalline anisotropy and orbital moments", "method": {"name": "r²SCAN with spin–orbit coupling, in the projected form, by second variation, summed by tetrahedra", "program": "dft", "known_error": "On 20 ferromagnetic metals in our tests, given their measured structures and orders, it had the measured easy direction for 16 and the anisotropy constant within a factor of two for 10, but another order can reverse its sign. r²SCAN has no unique form for spins that can tilt. On 60 random magnets with small cells, in the DFT code but with smearing, older PAW data and coarser k-meshes, the spin–orbit part in its multicollinear form, which we trust less, differed from the projected form's by a median of 21%, and had the other sign for 6. In the projected form, second variation came within 10% of self-consistent runs for 56 of the 58 of those that had both."}, "notes": ["The anisotropy field is 2K/M, the magnetic hardness is √(K/μ₀M²), and the bound on the energy product is for a coercivity as large as that field.", "With so heavy an element, second variation can be a third off a self-consistent result.", "The anisotropy is for 0 K, and includes the dipolar energy. We haven't tested the orbital moments against measurements.", "An element's sites are numbered as they come in the structure.", "The remaining notes are on the crystal's structure and ground state.", "r²SCAN puts the magnetic metals Cr, Fe and Co too low in energy beside many of their compounds, so one that has been made can seem unstable, most of all where that element is among its competing phases.", "r²SCAN can give a metal moments that are too large, or that the real one lacks, and can choose the wrong order."], "values": {"anisotropy_constant_MJ_per_m3": 5.19, "anisotropy_energy_meV_per_magnetic_atom": 0.67, "easy_axis": "a", "hard_axis": "c", "direction_is_clear_of_the_k_point_error": true, "anisotropy_field_T": 9.6, "magnetic_hardness_parameter": 1.88, "bound_on_the_energy_product_kJ_per_m3": 366, "spin_magnetisation_T": 1.36, "orbital_moments_μB": {"spins along a": {"Fe": 0.076, "Co1": 0.069, "Co2": 0.072, "Pt1": 0.077, "Pt2": 0.077}, "spins along b": {"Fe": 0.085, "Co1": 0.086, "Co2": 0.074, "Pt1": 0.089, "Pt2": 0.081}}}, "structure": {"cell": {"a": 3.683, "b": 3.802, "c": 14.714}, "sites": [["Fe", "2a", 0, 0, 0], ["Co", "4i", 0, 0, 0.2513], ["Co", "4j", 0.5, 0, 0.3651], ["Pt", "2c", 0.5, 0.5, 0], ["Pt", "4j", 0.5, 0, 0.1301]], "relaxed_in": "r²SCAN", "starting_structure": "a calculated one from the Alexandria database"}, "ground_state": {"method": "r²SCAN", "program": "dft", "energy_above_hull_meV_per_atom": 42, "magnetic_order": "ferromagnetic"}, "notes_on_the_results": {"notes": ["Spin–orbit coupling is added to the collinear state by second variation. In r²SCAN the spin moments within atomic spheres are Fe 3.35, Co1 2.08, Co2 2.05, Pt1 0.40, Pt2 0.33 μB. The magnetic atoms are taken to be those of Fe, Co1 and Co2.", "The easiest direction is a. Spins along b cost 0.67 meV per magnetic atom more, and along c, the hardest, 0.72. The barrier between the first two is K = 5.19 MJ/m³, to within about 0.18 from the k-points and how they are summed.", "In meV per magnetic atom, the energy along b less that along a is made of +0.63 from spin–orbit coupling in second variation with smearing, +0.05 from removing the smearing and −0.01 from the dipolar fields between the atoms (without a sample's shape). Half the change in each element's spin–orbit energy is Fe −0.11, Co −0.07, Pt +0.75. That splits what two elements cause together equally between them, and would add up to the first part if second order were exact.", "Orbital moments are means over a site's atoms, projected on orthogonalised (Löwdin) atomic orbitals, in second variation, and positive where parallel to the atom's spin.", "The dipolar part is summed over the spin density of the run without spin–orbit coupling. It leaves out each atom's field on itself, taking an atom to be all the points that lie nearest to it.", "In its projected form, r²SCAN sees the spin density only along the direction that is being tested, so a tilt of the spins away from that direction has no exchange field.", "The finest k-mesh has 3,840 points. The directions' energies are summed on it by tetrahedra, which have no smearing but converge more slowly with the k-mesh. The density, the spin and orbital moments and the elements' shares have a Gaussian smearing of 0.1 eV. The PAW data and the cutoff, of 627 eV, are the defaults of the DFT code."]}, "run_times": {"this_property": ["r²SCAN single point (8 atoms, 480 k-points, spin-polarised): 30 s on 8 vCPUs (Intel Xeon).", "NumPy and SciPy, dipolar sum over the spin density: 3 s on 8 vCPUs (Intel Xeon).", "r²SCAN single point with force-theorem magnetic anisotropy, continued from the converged state (8 atoms, 480 k-points, 3,840-point k-mesh for the non-self-consistent bands, spin-polarised): 5.6 min on 8 vCPUs (Intel Xeon).", "Together these used 49 vCPU-minutes."]}}